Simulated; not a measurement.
{"formula": "Bi2Se3", "space_group": "C2/m", "property": "point defect", "of": {"defect": "interstitial Bi"}, "method": {"name": "r²SCAN+rVV10 supercell at one k-point, searched from several starting structures in PBEsol, corrected for its size, and set against HSE06's band edges", "program": "VASP 6.6.1, with our DFT code for the band edges and the permittivity, and pydefect 0.10.1 for the correction", "known_error": "This sort of defect wasn't checked systematically, but donors' levels deeper than 0.1 eV were 0.4 eV from measured ones on average, and anion vacancies' 0.6 eV; formation energies were 0.5 eV off for Schottky and Frenkel pairs, nearly all in halides, and a like calculation of neutral oxygen vacancies was 0.8 eV off."}, "notes": ["Charges from +3 to −1 were calculated, in a supercell of 50 atoms whose images lie 9.6 Å apart. There, at one mean-value k-point, away from Γ, VASP relaxed 22 defect structures with PBEsol, and then, with r²SCAN+rVV10, the best at each charge that the defect held. A relaxation stops, often at its first step in the second functional, once it is predicted to gain under 4 meV more in the first or 8 meV in the second, and that gain is counted. One that runs out of steps may have up to 50 meV left. The size correction (after Kumagai and Oba) uses a static permittivity of 14 to 81 by axis.", "Each charge's spin was chosen in PBEsol, at a k-point that splits degenerate levels, so a higher one may be the true one. Only its likeliest places were calculated, so a lower one may have been missed. Only the nearest neighbours are listed, so longer bonds may be left out.", "The remaining notes are on the crystal's structure and ground state.", "The ground state's two gaps alone don't show whether spin–orbit coupling has inverted the bands.", "Without spin–orbit coupling, the gap in r²SCAN+rVV10 of a compound of Pb, Bi or Po can be far wider than the real one, as it is in PbTe and Bi₂Te₃.", "With spin–orbit coupling a gap in r²SCAN+rVV10 is usually too narrow, unless the bands are inverted, so it needn't be nearer the real one than the gap without."], "caution": "Some of these results are doubtful; see the notes after them.", "structure": {"cell": {"a": 14.923, "b": 4.044, "c": 9.557, "beta": 93.8}, "sites": [["Bi", "4i", 0.0217, 0, 0.2916], ["Bi", "4i", 0.2331, 0, 0.6989], ["Se", "4i", 0.1705, 0, 0.1391], ["Se", "4i", 0.3597, 0, 0.5049], ["Se", "4i", 0.4323, 0, 0.1439]], "relaxed_in": "r²SCAN+rVV10", "starting_structure": "a calculated one from the Materials Cloud three-dimensional crystals database, as copied in the data set Massive Atomic Diversity"}, "values": {"stable_charges": null, "transition_levels": null, "formation_energy_with_fermi_level_at_valence_band_top_eV": null, "formation_energy_with_fermi_level_in_mid_gap_eV": null}, "ground_state": {"method": "r²SCAN+rVV10", "program": "our DFT code", "energy_above_hull_meV_per_atom": 62, "magnetic_order": "none"}, "notes_on_the_results": {"notes": ["The band edges are HSE06's, by our DFT code, 0.8 eV apart. Aligned by the mean electrostatic potential, HSE06's valence-band top lies 0.17 eV below r²SCAN+rVV10's, and its conduction-band bottom 0.09 eV above r²SCAN+rVV10's, whose gap is 0.59 eV with the supercell's settings. These values leave out spin–orbit coupling, which narrows the ground state's gap by 0.23 eV. Unless it is said below, a deep level stays put while those edges move, so its depth changes by that edge's shift.", "The defect's levels aren't settled, since at a charge of −1 the whole cell rearranged. Started from the same rearrangement, the perfect supercell gains nothing that matters in PBEsol, so the rearrangement is the defect's own, and reaches too far for this cell.", "The study goes on without counting those runs of the defect, so none of the numbers below is settled. As the Fermi level rises through the gap, the defect's charge goes from +3 to +1, then 0. (+3/+1) lies 0.51 eV above the valence-band top and 0.33 eV below the conduction-band bottom. It takes more than one electron at once, but there the charge +2 lies 0.08 eV higher, so near that a negative U isn't shown. (+1/0) is shallow: no deeper state of its electron was found, and a hydrogen-like model with a calculated band mass of 0.2 free-electron masses binds it by under 0.01 eV.", "At a charge of +3, it has 6 Se at 2.83 to 2.92 Å and 2 Bi at 3.37 Å. At a charge of +1, it has 6 Se at 2.89 to 3.02 Å and 2 Bi at 3.43 Å.", "Formation energy, not settled: 0.65 eV with the Fermi level in mid-gap (−0.62 eV at the valence-band top and 1.24 eV at the conduction-band bottom), under the conditions of growth that favour the defect most, with a chemical potential, counted from the element at 0 K, of −0.43 eV for Bi, in equilibrium with solid Bi₈Se₉ from the Materials Project. Under the conditions that favour it least, it costs 0.19 eV more. Where the energy is below zero, the defect would form until it had moved the Fermi level.", "At a charge of +1 the defect can capture a hole from the valence-band top, which frees 0.43 eV. Its luminescence isn't settled, since its levels aren't, so these numbers are only for information. The atoms then move, by 5.8 amu^½ Å in mass-weighted distance, and give 0.24 eV to phonons, so the emission peaks at 0.19 eV. Of that relaxation, 0.07 eV is the correction for the cell's size, mostly for the ions' polarisation beyond it. The motion and its forces are only those within the cell. By the forces that set off that motion, the phonons' mean energy is 12 meV, and so the Huang–Rhys factor is 20. That makes the band 0.13 eV wide at half its height in the cold, and 0.27 eV at 300 K. The two states' parabolas cross 0.04 eV up, which is the classical barrier to capture without light. Any error in HSE06's gap passes into these energies. This capture is at the level (+2/+1), 0.43 eV above the valence-band top and 0.41 eV below the conduction-band bottom. That isn't among the levels above, since the state at a charge of +2 misses being stable by 0.08 eV where it comes nearest. In that state, with one unpaired electron and 81% of the atoms' spin on two Bi and four Se, it has 6 Se at 2.86 to 2.96 Å and 2 Bi at 3.40 Å.", "At a charge of +3 and −1 at least one starting structure didn't settle, or rearranged the whole cell, and is left out. The search stops at a charge of +3, though the defect has more electrons to lose. So a level may be missing, and the formation energy too high where the Fermi level is low.", "These further numbers aren't settled. Another state at a charge of −1 isn't counted, since the whole cell rearranged. If it is counted, then by r²SCAN+rVV10's own states, at +3, +2, +1, 0 and −1, the uncounted state at a charge of −1 misses being stable by 0.69 eV.", "The remaining notes are on the crystal's structure and ground state.", "The crystal lies 62 meV per atom above another structure of this formula, a measured one (COD 9011965) in space group R-3m."]}, "run_times": {"this_property": ["Our DFT code, r²SCAN single point, 2 runs (10 atoms): 9 s (40 k-points) and 14 s (144 k-points) on 4 vCPUs (AMD EPYC).", "Our DFT code, r²SCAN single point with band energies (10 atoms, 96 k-points, bands at 140 k-points): 14 s on 16 vCPUs (AMD EPYC).", "Our DFT code, r²SCAN single point with band energies, 5 runs (10 atoms): from 15 s (81 k-points, bands at 4 k-points) to 21 s (96 k-points, bands at 39 k-points) on 4 vCPUs (AMD EPYC), summing to 87 s.", "Our DFT code, HSE06 single point with band energies (10 atoms, 60 k-points, bands at 6 k-points): 3.0 min on 16 vCPUs (AMD EPYC).", "Our DFT code, r²SCAN DFPT Γ-point phonons, permittivity and Born charges with their ground state (10 atoms, 144 k-points, further k-points of its own for the field's response): 2.1 min on 16 vCPUs (AMD EPYC).", "pydefect, finite-size charge corrections, 29 runs: 2 to 4 s each on 4 vCPUs, summing to 78 s.", "Its runs, timed or not, include those on the perfect crystal, and any on an element, but not those behind its hull of competing phases."]}}